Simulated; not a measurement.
{"formula": "Ni3Sb", "space_group": "Pm-3m", "property": "magnetic ground state among collinear orders", "method": {"name": "r²SCAN", "program": "dft", "known_error": "On metals of V to Ni other than oxides and halides in our tests, it told rightly whether a magnet has a net moment or is an antiferromagnet in 82 of 96, made strong magnets' net moments 14% too large on average, and gave moments to 13 of 22 that have no magnetic order. Its competing phases and elements may have used any of our builds. Put on one zero, their energies agreed within 0.13 meV per atom in nine of ten, but about one magnetic run in fifty ended in another state."}, "notes": ["The moments are spins alone, and a site's is that within a sphere whose radius is about 0.4 of its atom's shortest bond.", "The values with spin–orbit coupling rest on a further run, with no atom moved and the spins started along c. All the others leave it out.", "The polarisation is averaged over about 0.1 eV.", "Moments that are too large can reverse the polarisation's sign, as they do in iron.", "In our tests r²SCAN made most magnetic metals' net moments too large, a few by over half. A weak moment can be several times too large, and even a large one may not be real."], "caution": "Some of these results are doubtful; see the notes after them.", "structure": {"cell": {"a": 3.693}, "sites": [["Ni", "3c", 0, 0.5, 0.5], ["Sb", "1a", 0, 0, 0]], "relaxed_in": "r²SCAN", "starting_structure": "a calculated one from the Open Quantum Materials Database"}, "values": {"magnetic_order": "ferromagnetic", "kind_of_order_is_decided_in_this_method": false, "net_moment_μB_per_formula_unit": 0.4, "magnetisation_T": 0.092, "site_moments_μB": {"Ni": 0.13}, "spin_polarisation_at_fermi_level_percent": 21, "with_spin_orbit": {"net_spin_moment_μB_per_formula_unit": 0.27}, "without_it_on_the_same_k_points": {"net_spin_moment_μB_per_formula_unit": 0.29}, "list_of_orders": [{"order": "parallel spins", "energy_meV_per_magnetic_atom": -0.6}, {"order": "no moments", "energy_meV_per_magnetic_atom": 0}]}, "ground_state": {"method": "r²SCAN", "program": "dft", "energy_above_hull_meV_per_atom": 40}, "notes_on_the_results": {"notes": ["By their coarse meshes of k-points, the list's energies can be several meV off.", "Another structure of this formula, one built by analogy with a form of Pt₃Sb, in space group I4/mmm, lies 19 meV per atom below the crystal.", "Another structure of this formula, a measured one (COD 1537947) in space group Pmmn, lies 12 meV per atom below the crystal.", "The magnetic order is undecided, since the lowest states are too close to rank with confidence. One of them has no moments, and the values are for another. DFT often gives a metal weak moments that the real one lacks, so this one's may not be real.", "This is the lowest state found from seven collinear starts. The list's distances and energies, per Ni, are from rougher runs with fewer k-points, on the structure relaxed from parallel spins. With the two compared states relaxed and with the full k-points, the best other state lies 1.3 meV per Ni higher.", "Its states at the Fermi level have no value with spin–orbit coupling, since the ground state and the further runs with it and without it don't all have the same net moment, which may or may not be the coupling's doing."]}}